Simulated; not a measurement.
{"material": "TiOs on 6H-SiC(000-1)", "family": "contacts to silicon carbide", "design": {"semiconductor": "6H-SiC", "face": "(000-1)", "contact": "TiOs"}, "name": "TiOs on 6H-SiC(000-1)", "semiconductor": "6H-SiC", "semiconductor_face": "(000-1)", "contact": "TiOs", "contact_structure": "relaxed from COD 1537945", "contact_space_group": "Pm-3m", "spin": "none, so any magnetic order is left out", "terminating_element": null, "segregated_element": null, "method": "Periodic cells of alternating semiconductor and contact, each with two interfaces and its own orientation of the contact, which takes the strain. The learned potential PET-MAD chose each cell's endings and arrangement. Our DFT code then relaxed all but the semiconductor's middle in r²SCAN (PAW, 480 eV). A barrier joins r²SCAN's Fermi level to the bulk's HSE06 band edges through the electrostatic potential in that middle, with spin–orbit coupling in the valence edge. It is the named face's, and the interface energy is the mean of that face's and the opposite one's. The interface energy is against the bulk semiconductor and the strained contact, whose strain energy is the learned potential's, at the chemical potentials given, which are in the middle of any range that is left free, and against the pure element for any added atoms. That with no reservoir has each cell at the potentials that favour it least, of those that the two crystals allow. A relaxation has settled once its forces are under 0.12 eV/Å and the next step promises under 0.03 eV, or once they are under 0.35 eV/Å and two steps have gained under 0.03 eV.", "check_against_measurements": {"summary": "This method failed its comparison with measurements on such contacts. Against 8 published barriers of cleanly laid or reacted contacts on bare 6H-SiC, it was 0.39 eV off (root mean square), and 0.18 eV too high on average. Seven more, on oxygen-covered 3C-SiC, were 0.71 eV too low. Over all 15, the difference between two contacts was 0.51 eV off, which is worse than the 0.41 eV of predicting none, and had the right sign in only 12 of 23 pairs that differ by 0.2 eV or more. Most compounds, and interface energies, are unchecked. The calculated gaps are 0.11 to 0.14 eV under the measured ones in Hara's thesis (Kyoto University). So these values are this method's, and aren't known to be a real contact's.", "properties": {}}, "notes": ["with one cell, the barrier is that of the arrangement found, and another search could give a different one", "on this polar face the barrier is rough, as the potential's slope in the semiconductor's middle is followed in a straight line to the face", "every interface is clean and at 0 K; the search lets the outer 3 to 4 Å of each crystal mix, which for a reactive metal can take up most or all of the contact, as that may be only 11 Å thick", "the search is short and can miss the lowest arrangement, and the barriers have no image lowering or band bending", "the k-mesh is shifted to leave out the zone's centre, so states at a band's very edge aren't sampled; a negative barrier means that the Fermi level lies in the band, and its size is rough", "VASP supplied the band edges' small steps from the k-mesh to the true extrema, and the spin–orbit shift", "the search could add or remove outer atoms, so the element that meets the contact needn't be the one that usually ends this face"], "electron_barrier_eV": 1.37, "hole_barrier_eV": 1.54, "hse06_band_gap_eV": 2.91, "interface_energy_J_per_m2": 3.04, "interface_energy_with_no_reservoir_J_per_m2": 3.32, "values_are": "means over the cells", "cells_without_a_result": 0, "barrier_standard_error_eV": 0.27, "barrier_standard_error_is": "from the 0.27 eV by which such a contact's cells usually scatter", "chemical_potentials_against_the_elements_eV": {"Si": -0.36, "C": -0.36, "Ti": -0.81, "Os": -0.81}, "cells": [{"contact_face": "(111)", "contact_strains_percent": [5.9, 5.9], "area_angstrom2": 73.8, "formula": "C67Os28Si72Ti29", "electron_barrier_eV": 1.37, "hole_barrier_eV": 1.54, "interface_energy_J_per_m2": 3.04, "rough_electron_barrier_at_the_opposite_face_eV": 0.91, "depth_of_the_deepest_atom_whose_bonding_differs_from_the_bulks_angstrom": 5.1, "k_mesh": [4, 4, 1], "largest_force_eV_per_angstrom": 0.112, "relaxation_settled": true, "thickest_mixed_layer_angstrom": 0.9, "contact_atoms": 57, "contact_atoms_over_3.6_angstrom_from_the_semiconductors": 30, "structure_from_the_learned_potential": {"lattice_angstrom": [[9.23, 0.0, 0.0], [4.615, 7.993, 0.0], [-5.687, -3.504, 32.396]], "species": ["Os", "Os", "Os", "Os", "Ti", "Ti", "Ti", "Ti", "Os", "Os", "Os", "Os", "Ti", "Ti", "Ti", "Ti", "C", "C", "C", "C", "Ti", "Si", "Si", "Si", "Si", "C", "Si", "C", "C", "C", "C", "C", "C", "Si", "C", "C", "Si", "Si", "Si", "Si", "Si", "Si", "Si", "Si", "Si", "Si", "Si", "Si", "C", "C", "C", "C", "C", "C", "C", "C", "C", "Si", "Si", "Si", "Si", "Si", "Si", "Si", "Si", "Si", "C", "C", "C", "C", "C", "C", "C", "C", "C", "Si", "Si", "Si", "Si", "Si", "Si", "Si", "Si", "Si", "C", "C", "C", "C", "C", "C", "C", "C", "C", "Si", "Si", "Si", "Si", "Si", "Si", "Si", "Si", "Si", "C", "C", "C", "C", "C", "C", "C", "C", "C", "Si", "Si", "Si", "Si", "Si", "Si", "Si", "Si", "Si", "C", "C", "C", "C", "C", "C", "C", "C", "C", "Si", "Si", "Si", "Si", "Si", "Si", "Si", "Si", "Si", "C", "C", "C", "C", "C", "C", "C", "C", "C", "Si", "Si", "Si", "Si", "Si", "Si", "Si", "Si", "Si", "Os", "Os", "Os", "Os", "Ti", "Ti", "Ti", "Ti", "Os", "Os", "Os", "Os", "Ti", "Ti", "Ti", "Ti", "Os", "Os", "Os", "Os", "Ti", "Ti", "Ti", "Ti", "Os", "Os", "Os", "Os", "Ti", "Ti", "Ti", "Ti", "Os", "Os", "Os", "Os", "Ti", "Ti", "Ti", "Ti"], "cartesian_positions_angstrom": [[8.534, 5.079, -12.809], [6.092, 1.114, -12.829], [3.883, 5.161, -12.791], [1.56, 1.163, -12.782], [13.094, 7.772, -11.952], [6.208, 3.798, -11.898], [8.462, 7.804, -11.802], [10.752, 3.85, -11.716], [3.791, 2.693, -10.996], [8.264, 2.285, -11.162], [10.757, 6.487, -11.125], [6.444, 6.344, -11.188], [8.602, 5.066, -10.234], [5.895, 1.231, -10.315], [1.547, 1.211, -10.274], [4.095, 5.165, -10.196], [5.07, 7.147, -10.123], [9.525, 3.201, -9.89], [3.73, 0.925, -9.966], [5.579, 3.402, -9.883], [8.283, 0.05, -9.236], [10.554, 6.079, -8.663], [7.409, 6.091, -8.06], [9.135, 3.346, -8.037], [4.279, 0.762, -8.2], [9.109, 5.233, -7.549], [5.916, 3.433, -8.021], [6.043, -0.022, -8.501], [2.939, 5.166, -8.476], [7.51, 2.564, -7.313], [7.5, 7.826, -7.308], [5.921, 5.197, -7.268], [10.67, 2.569, -7.296], [2.936, 3.275, -8.335], [8.874, -0.163, -7.13], [4.43, 2.507, -7.355], [4.153, 5.898, -7.31], [1.257, 0.737, -7.801], [7.092, 0.705, -7.169], [-0.025, -0.002, -5.258], [1.532, 2.67, -5.405], [3.155, 5.352, -5.291], [3.04, -0.056, -5.401], [4.543, 2.619, -5.436], [6.146, 5.282, -5.36], [6.176, 0.05, -5.222], [7.665, 2.704, -5.364], [9.236, 5.331, -5.519], [7.724, 0.948, -4.634], [9.227, 3.579, -4.791], [10.776, 6.217, -4.803], [1.538, 0.89, -4.746], [3.063, 3.553, -4.752], [4.675, 6.234, -4.638], [4.571, 0.865, -4.747], [6.099, 3.516, -4.746], [7.704, 6.174, -4.776], [7.692, 0.888, -2.831], [9.23, 3.553, -2.831], [10.768, 6.217, -2.831], [1.538, 0.888, -2.831], [3.077, 3.553, -2.831], [4.615, 6.217, -2.831], [4.615, 0.888, -2.831], [6.153, 3.553, -2.831], [7.692, 6.217, -2.831], [6.153, 1.776, -2.204], [7.692, 4.441, -2.204], [9.23, 7.105, -2.204], [9.23, 1.776, -2.204], [10.768, 4.441, -2.204], [12.307, 7.105, -2.204], [3.077, 1.776, -2.204], [4.615, 4.441, -2.204], [6.153, 7.105, -2.204], [6.153, 1.776, -0.317], [7.692, 4.441, -0.317], [9.23, 7.105, -0.317], [9.23, 1.776, -0.317], [10.768, 4.441, -0.317], [12.307, 7.105, -0.317], [3.077, 1.776, -0.317], [4.615, 4.441, -0.317], [6.153, 7.105, -0.317], [0.0, 0.0, 0.307], [1.538, 2.664, 0.307], [3.077, 5.329, 0.307], [3.077, 0.0, 0.307], [4.615, 2.664, 0.307], [6.153, 5.329, 0.307], [6.153, 0.0, 0.307], [7.692, 2.664, 0.307], [9.23, 5.329, 0.307], [0.0, 0.0, 2.2], [1.538, 2.664, 2.2], [3.077, 5.329, 2.2], [3.077, 0.0, 2.2], [4.615, 2.664, 2.2], [6.153, 5.329, 2.2], [6.153, 0.0, 2.2], [7.692, 2.664, 2.2], [9.23, 5.329, 2.2], [6.153, 1.776, 2.831], [7.692, 4.441, 2.831], [9.23, 7.105, 2.831], [9.23, 1.776, 2.831], [10.768, 4.441, 2.831], [12.307, 7.105, 2.831], [3.077, 1.776, 2.831], [4.615, 4.441, 2.831], [6.153, 7.105, 2.831], [6.174, 1.768, 4.714], [7.687, 4.436, 4.712], [9.229, 7.086, 4.711], [9.231, 1.77, 4.732], [10.752, 4.447, 4.711], [12.305, 7.103, 4.75], [3.074, 1.773, 4.702], [4.62, 4.458, 4.712], [6.15, 7.106, 4.73], [7.71, 0.879, 5.404], [9.217, 3.554, 5.351], [10.756, 6.208, 5.391], [1.538, 0.885, 5.368], [3.073, 3.567, 5.277], [4.617, 6.232, 5.398], [4.628, 0.875, 5.277], [6.151, 3.548, 5.332], [7.687, 6.203, 5.349], [3.07, 3.584, 7.122], [4.642, 0.866, 7.123], [6.131, 3.536, 7.209], [9.205, 3.548, 7.242], [7.675, 6.196, 7.24], [1.557, 0.894, 7.278], [10.754, 6.208, 7.313], [4.624, 6.249, 7.329], [7.733, 0.874, 7.34], [4.567, 2.636, 7.704], [7.737, 7.988, 7.77], [10.786, 2.7, 7.769], [3.097, 5.323, 7.865], [6.162, 0.02, 7.868], [7.657, 2.657, 7.881], [6.13, 5.297, 7.875], [9.191, 5.308, 7.944], [0.069, 0.027, 8.071], [4.143, 2.398, 9.487], [3.543, 0.122, 9.577], [1.864, 3.002, 9.577], [6.283, 5.043, 9.751], [7.519, 2.934, 9.757], [2.981, 5.104, 9.774], [5.919, 0.042, 9.777], [8.704, 5.045, 9.81], [0.174, 0.001, 10.156], [5.435, 3.14, 11.15], [7.23, 6.772, 11.154], [9.479, 2.952, 11.172], [12.063, 6.964, 11.195], [2.752, 1.612, 11.798], [7.394, 1.581, 11.961], [5.045, 5.61, 11.968], [9.757, 5.648, 12.015], [5.07, 0.301, 12.772], [0.476, 0.29, 12.76], [2.786, 4.258, 12.777], [7.446, 4.324, 12.885], [5.088, 2.946, 13.648], [7.406, 6.956, 13.663], [9.714, 2.96, 13.669], [12.018, 6.952, 13.712], [5.082, 5.625, 14.515], [2.782, 1.618, 14.452], [9.736, 5.636, 14.516], [7.4, 1.611, 14.513], [5.086, 0.301, 15.328], [7.401, 4.291, 15.331], [0.489, 0.297, 15.346], [2.79, 4.272, 15.327], [12.018, 6.955, 16.233], [9.713, 2.954, 16.197], [7.408, 6.955, 16.203], [5.091, 2.951, 16.198], [2.799, 1.62, 17.047], [5.077, 5.619, 17.059], [7.396, 1.62, 17.066], [9.726, 5.634, 17.064], [5.114, 0.288, 17.943], [7.405, 4.294, 17.906], [0.482, 0.286, 17.895], [2.774, 4.287, 17.916], [9.746, 2.945, 18.734], [12.006, 6.986, 18.802], [5.074, 2.935, 18.765], [7.409, 6.957, 18.758]]}, "structure_relaxed_in_r2scan": {"lattice_angstrom": [[9.23, 0.0, 0.0], [4.615, 7.993, 0.0], [-5.417, -3.488, 32.467]], "species": ["Os", "Os", "Os", "Os", "Ti", "Ti", "Ti", "Ti", "Os", "Os", "Os", "Os", "Ti", "Ti", "Ti", "Ti", "C", "C", "C", "C", "Ti", "Si", "Si", "Si", "Si", "C", "Si", "C", "C", "C", "C", "C", "C", "Si", "C", "C", "Si", "Si", "Si", "Si", "Si", "Si", "Si", "Si", "Si", "Si", "Si", "Si", "C", "C", "C", "C", "C", "C", "C", "C", "C", "Si", "Si", "Si", "Si", "Si", "Si", "Si", "Si", "Si", "C", "C", "C", "C", "C", "C", "C", "C", "C", "Si", "Si", "Si", "Si", "Si", "Si", "Si", "Si", "Si", "C", "C", "C", "C", "C", "C", "C", "C", "C", "Si", "Si", "Si", "Si", "Si", "Si", "Si", "Si", "Si", "C", "C", "C", "C", "C", "C", "C", "C", "C", "Si", "Si", "Si", "Si", "Si", "Si", "Si", "Si", "Si", "C", "C", "C", "C", "C", "C", "C", "C", "C", "Si", "Si", "Si", "Si", "Si", "Si", "Si", "Si", "Si", "C", "C", "C", "C", "C", "C", "C", "C", "C", "Si", "Si", "Si", "Si", "Si", "Si", "Si", "Si", "Si", "Os", "Os", "Os", "Os", "Ti", "Ti", "Ti", "Ti", "Os", "Os", "Os", "Os", "Ti", "Ti", "Ti", "Ti", "Os", "Os", "Os", "Os", "Ti", "Ti", "Ti", "Ti", "Os", "Os", "Os", "Os", "Ti", "Ti", "Ti", "Ti", "Os", "Os", "Os", "Os", "Ti", "Ti", "Ti", "Ti"], "cartesian_positions_angstrom": [[8.3, 5.112, -12.821], [5.879, 1.103, -12.884], [3.652, 5.177, -12.872], [1.344, 1.189, -12.817], [12.868, 7.841, -12.0], [5.945, 3.849, -11.924], [8.223, 7.811, -11.796], [10.517, 3.865, -11.748], [3.644, 2.787, -10.986], [7.961, 2.299, -11.125], [10.547, 6.441, -11.164], [6.184, 6.356, -11.208], [8.326, 4.986, -10.271], [5.719, 1.089, -10.379], [1.36, 1.306, -10.312], [3.581, 5.333, -10.301], [4.839, 7.201, -10.192], [9.376, 3.143, -9.896], [3.6, 0.982, -9.985], [6.135, 3.144, -9.92], [8.151, 0.186, -9.265], [10.452, 6.089, -8.702], [7.363, 6.11, -8.049], [9.114, 3.342, -8.03], [4.209, 0.801, -8.211], [9.048, 5.231, -7.55], [5.998, 3.395, -8.04], [5.964, -0.01, -8.475], [2.842, 5.193, -8.416], [7.518, 2.532, -7.259], [7.454, 7.852, -7.31], [5.892, 5.187, -7.288], [10.66, 2.585, -7.3], [2.913, 3.322, -8.339], [8.839, -0.171, -7.127], [4.428, 2.548, -7.405], [4.135, 5.903, -7.33], [1.216, 0.756, -7.82], [7.056, 0.691, -7.146], [-0.038, -0.006, -5.256], [1.529, 2.675, -5.403], [3.149, 5.352, -5.293], [3.027, -0.055, -5.403], [4.543, 2.632, -5.454], [6.136, 5.279, -5.372], [6.158, 0.041, -5.203], [7.668, 2.696, -5.347], [9.222, 5.33, -5.516], [7.716, 0.94, -4.622], [9.222, 3.578, -4.777], [10.763, 6.212, -4.787], [1.526, 0.891, -4.746], [3.062, 3.55, -4.745], [4.671, 6.234, -4.634], [4.556, 0.874, -4.748], [6.1, 3.517, -4.743], [7.69, 6.177, -4.772], [7.692, 0.888, -2.831], [9.23, 3.553, -2.831], [10.768, 6.217, -2.831], [1.538, 0.888, -2.831], [3.077, 3.553, -2.831], [4.615, 6.217, -2.831], [4.615, 0.888, -2.831], [6.153, 3.553, -2.831], [7.692, 6.217, -2.831], [6.153, 1.776, -2.204], [7.692, 4.441, -2.204], [9.23, 7.105, -2.204], [9.23, 1.776, -2.204], [10.768, 4.441, -2.204], [12.307, 7.105, -2.204], [3.077, 1.776, -2.204], [4.615, 4.441, -2.204], [6.153, 7.105, -2.204], [6.153, 1.776, -0.317], [7.692, 4.441, -0.317], [9.23, 7.105, -0.317], [9.23, 1.776, -0.317], [10.768, 4.441, -0.317], [12.307, 7.105, -0.317], [3.077, 1.776, -0.317], [4.615, 4.441, -0.317], [6.153, 7.105, -0.317], [0.0, 0.0, 0.307], [1.538, 2.664, 0.307], [3.077, 5.329, 0.307], [3.077, 0.0, 0.307], [4.615, 2.664, 0.307], [6.153, 5.329, 0.307], [6.153, 0.0, 0.307], [7.692, 2.664, 0.307], [9.23, 5.329, 0.307], [0.0, 0.0, 2.2], [1.538, 2.664, 2.2], [3.077, 5.329, 2.2], [3.077, 0.0, 2.2], [4.615, 2.664, 2.2], [6.153, 5.329, 2.2], [6.153, 0.0, 2.2], [7.692, 2.664, 2.2], [9.23, 5.329, 2.2], [6.153, 1.776, 2.831], [7.692, 4.441, 2.831], [9.23, 7.105, 2.831], [9.23, 1.776, 2.831], [10.768, 4.441, 2.831], [12.307, 7.105, 2.831], [3.077, 1.776, 2.831], [4.615, 4.441, 2.831], [6.153, 7.105, 2.831], [6.176, 1.771, 4.717], [7.686, 4.439, 4.712], [9.231, 7.09, 4.716], [9.231, 1.772, 4.732], [10.753, 4.452, 4.717], [12.309, 7.108, 4.754], [3.074, 1.774, 4.705], [4.621, 4.458, 4.716], [6.147, 7.108, 4.73], [7.711, 0.884, 5.403], [9.215, 3.556, 5.345], [10.76, 6.215, 5.394], [1.535, 0.885, 5.356], [3.073, 3.569, 5.275], [4.618, 6.231, 5.395], [4.63, 0.88, 5.276], [6.152, 3.55, 5.333], [7.685, 6.207, 5.343], [3.063, 3.581, 7.12], [4.637, 0.87, 7.121], [6.134, 3.54, 7.21], [9.203, 3.556, 7.237], [7.673, 6.198, 7.235], [1.542, 0.883, 7.261], [10.758, 6.214, 7.327], [4.624, 6.247, 7.332], [7.729, 0.879, 7.347], [4.563, 2.641, 7.697], [7.728, 7.995, 7.761], [10.778, 2.687, 7.758], [3.095, 5.317, 7.876], [6.155, 0.026, 7.876], [7.661, 2.667, 7.887], [6.132, 5.297, 7.881], [9.188, 5.316, 7.941], [0.061, 0.021, 8.066], [4.191, 2.443, 9.49], [3.499, 0.164, 9.568], [1.866, 2.93, 9.564], [6.314, 5.058, 9.761], [7.552, 2.958, 9.767], [3.043, 5.08, 9.784], [5.935, 0.115, 9.788], [8.719, 5.066, 9.808], [0.211, -0.037, 10.184], [5.453, 3.152, 11.17], [7.26, 6.803, 11.163], [9.528, 3.02, 11.189], [12.046, 6.956, 11.198], [2.7, 1.598, 11.902], [7.413, 1.593, 11.949], [5.046, 5.612, 11.962], [9.778, 5.664, 12.038], [5.08, 0.327, 12.82], [0.49, 0.301, 12.798], [2.8, 4.267, 12.826], [7.466, 4.349, 12.899], [5.105, 2.96, 13.661], [7.424, 6.959, 13.695], [9.718, 2.987, 13.7], [12.038, 6.973, 13.737], [5.103, 5.652, 14.522], [2.797, 1.634, 14.479], [9.754, 5.66, 14.545], [7.43, 1.631, 14.514], [5.118, 0.317, 15.36], [7.424, 4.309, 15.345], [0.514, 0.322, 15.364], [2.815, 4.306, 15.36], [12.049, 6.989, 16.265], [9.754, 2.978, 16.216], [7.44, 6.986, 16.24], [5.127, 2.978, 16.222], [2.843, 1.655, 17.088], [5.129, 5.653, 17.079], [7.433, 1.647, 17.09], [9.749, 5.657, 17.104], [5.153, 0.325, 17.982], [7.465, 4.325, 17.935], [0.523, 0.316, 17.937], [2.817, 4.321, 17.952], [9.786, 2.976, 18.768], [12.054, 7.003, 18.855], [5.129, 2.977, 18.765], [7.431, 7.027, 18.835]]}}], "notes_on_the_results": {"notes": ["the search could add or remove atoms at the chemical potentials given, as if from a reservoir, and the interface energy includes what that gained; had the two crystals been their only source, with pure elements left over, the same cells would give 3.32 J/m², or less if those elements reacted in turn"]}, "run_times": ["structure search with the learned potential PET-MAD, 2 runs (177 to 196 atoms): 716 to 1,103 s each on 16 vCPUs (AMD EPYC).", "r²SCAN relaxation in our DFT code (196 atoms): 568 s on 16 vCPUs (Intel Xeon).", "r²SCAN single point in our DFT code (196 atoms): 1,528 s on 16 vCPUs (Intel Xeon)."]}